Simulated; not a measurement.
{"formula": "PbSe", "space_group": "Fm-3m", "property": "point defect", "of": {"defect": "Co on Pb's site"}, "method": {"name": "HSE06 supercell at one k-point, with the atoms held where r²SCAN+rVV10 left them after a search in PBEsol, and corrected for its size", "program": "VASP 6.6.1, with our DFT code for the band gap and the permittivities, and pydefect 0.10.1 for the correction", "known_error": "Twelve levels of V to Ni in five semiconductors, none an oxide or halide, lay 0.2 eV too near the valence band on average and up to 0.75."}, "notes": ["Charges from +3 to −1 were calculated, in a supercell of 54 atoms whose images lie 13.0 Å apart. There, at one mean-value k-point, away from Γ, VASP relaxed 32 defect structures with PBEsol, and then, with r²SCAN+rVV10, the best at each charge that the defect held. A relaxation stops, often at its first step in the second functional, once it is predicted to gain under 4 meV more in the first or 8 meV in the second, and that gain is counted. One that runs out of steps may have up to 50 meV left. The size correction (after Kumagai and Oba) uses a static permittivity of over 200.", "Where Co has a partly filled d or f shell, its levels are less sure, since its structures and spins come from semilocal functionals, and a hybrid too can misplace such a shell.", "Only the nearest neighbours are listed, so longer bonds may be left out.", "The remaining notes are on the crystal's structure and ground state.", "Without spin–orbit coupling, the gap in r²SCAN+rVV10 of a compound of Pb, Bi or Po can be far wider than the real one, as it is in PbTe and Bi₂Te₃.", "With spin–orbit coupling a gap in r²SCAN+rVV10 is usually too narrow, so it needn't be nearer the real one than the gap without."], "values": {"host_band_gap_eV": 0.72, "stable_charges": [0], "transition_levels": []}, "structure": {"cell": {"a": 6.14}, "sites": [["Pb", "4a", 0, 0, 0], ["Se", "4b", 0.5, 0.5, 0.5]], "relaxed_in": "r²SCAN+rVV10", "starting_structure": "a calculated one from the Materials Project"}, "ground_state": {"method": "r²SCAN+rVV10", "program": "our DFT code", "energy_above_hull_meV_per_atom": 0, "magnetic_order": "none"}, "notes_on_the_results": {"notes": ["VASP then ran HSE06 on two of the defect's structures and on the perfect cell, with the atoms held. Those are the states that were stable in r²SCAN or might become so, with any other spin that lay lowest in PBEsol but that neither of the two could hold, and the hybrid hasn't tested any other charge. The valence-band top is the perfect cell's highest level, moved by r²SCAN's step from its k-point to the true top, and the gap of 0.7 eV is HSE06's by our DFT code. Spin–orbit coupling is left out, and may narrow that gap by up to about 1 eV.", "The defect is neutral at every Fermi level, with no level found in the gap. No positive state was found to be stable in the gap. No negative state was found to be stable in the gap (though the crossing (0/−1) lies only 0.44 eV inside the conduction band).", "Counting from the valence-band top, the study from r²SCAN+rVV10's energies, in the same gap, has no level in the gap.", "At a charge of 0, with three unpaired electrons and 93% of the atoms' spin on one Co, it has 4 Se at 2.48 Å, where Pb had 6 Se at 3.07 Å (of which 2 Se are now 3.74 Å away), and lies 0.7 Å off the site, and 2 Se atoms have moved 0.7 Å towards the defect's site.", "The remaining notes are on the crystal's structure and ground state.", "The crystal's relaxation began in space group Pnma with 8 atoms in the primitive cell, and ended within 0.03 Å of the higher symmetry of space group Fm-3m.", "An estimate puts this formula's other structure higher. It rests on a stored DFT result in our DFT code's r²SCAN+rVV10."]}, "run_times": {"this_property": ["Our DFT code, r²SCAN single point, 2 runs (2 atoms): 3 s (6×6×6 k-mesh) and 4 s (9×9×9 k-mesh) on 4 vCPUs (AMD EPYC).", "Our DFT code, r²SCAN single point with band energies, 3 runs (2 atoms, 7×7×7 k-mesh): from 3 s (bands at 73 k-points) to 4 s (bands at 4 k-points) on 4 vCPUs (AMD EPYC), summing to 10 s.", "Our DFT code, HSE06 single point (2 atoms, 6×6×6 k-mesh): 6 s on 16 vCPUs (AMD EPYC).", "Our DFT code, r²SCAN DFPT Γ-point phonons, permittivity and Born charges with their ground state (2 atoms, 9×9×9 k-mesh, further k-points of its own for the field's response): 20 s on 4 vCPUs (AMD EPYC).", "Our DFT code, r²SCAN DFPT Γ-point phonons with their ground state (2 atoms, 14×14×14 k-mesh): 7 s on 16 vCPUs (AMD EPYC).", "pydefect, finite-size charge corrections, 35 runs: 2 to 4 s each on 4 vCPUs (AMD EPYC), summing to 83 s.", "Its runs, timed or not, include those on the perfect crystal, and the semilocal search for the defect's structures."]}}